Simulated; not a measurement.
{"subject": "A step of wet etching: the Ge–H bond of GeH(GeH₃)₂–H, attacked in water by water, helped by H₃PO₄, with 3 further water molecules", "context": "The cluster is a free molecule that stands for one site of germanium, with no lattice to hold it. The etchant is met in hot phosphoric acid. Clusters and etchants are crossed systematically, so this needn't be a workable etch, and one step's rate isn't a film's etch rate.", "cluster_smiles": "[GeH3][GeH:1]([GeH3])[H:2]", "etchant_smiles": "[OH2:3].OP(O)(O)=O", "numbered_atoms": "1 is the centre, 2 leaves it, and 3 or an atom like it attacks. Protons on N, O, S and halogens are free to move, so the names are of the starting forms.", "total_charge": 0, "method": {"search": "A learned potential (OrbMol-v2), with a correction for the solvent that we fitted to DFT, searched at random for the complexes, intermediates and saddles, with protons passing directly or by way of the other molecules. It kept only paths on which the named etchant breaks the named bond, though a water may bind the centre too, and which leave the cluster's other bonds whole. So an attack by another of the molecules, on another bond or on a capping group may be faster. Most of that search ran on a quicker network that we taught to copy the potential, which then refined the lowest. All structures are closed shells, so no path by way of radicals, or of the solid's own electrons and holes, was searched.", "structures_and_vibrations": "B3LYP-D4 in PySCF, in a C-PCM continuum of water with SMD's radii (but at least 2 Å for metals), then converged the lowest candidates, followed each saddle downhill to both its ends by relaxations in short steps, and gave the vibrations, by differences of its forces. Its basis is def2-SVP on H to F, and def2-TZVP on heavier atoms without the main groups' f functions, with diffuse functions on N, chalcogens and halogens. Every structure, vibration and energy here is from DFT or beyond. ", "energies": "Final energies are single points by PySCF, in the def2-TZVPD basis with density fitting, in SMD's continuum of water at 25 °C, with SMD18's radii for Br and I and at least 2 Å for each metal. Elements past Kr have def2's scalar-relativistic core potentials, and there is no other relativity, no spin–orbit coupling and no counterpoise correction. The second continuum is C-PCM, with 1.2 times the van der Waals radii (1.32 Å for H, and at least 2.4 Å for metals) and no surface tensions. The values in a vacuum are on the same structures. There most ions with two or more negative charges don't bind their last electrons, which only the basis holds in. CCSD(T) is a composite estimate of its basis limit in a vacuum, with ωB97M-V's solvation energy added: Hartree–Fock in quadruple zeta, MP2's correlation extrapolated from triple and quadruple zeta (both by PySCF), and Psi4's DLPNO-CCSD(T) less its local MP2 in triple zeta, with its normal cut-offs, but for a tight one on pairs and looser ones on triples. The bases are jun-cc-pV(n+d)Z for H, B to F and Al to Cl, cc-pwCVnZ for the d block, and aug-cc-pwCVnZ less its highest diffuse shell for the heavier p block, with core potentials from Cu on. The d block's outer cores and the heavier p block's d shells are correlated, and other cores are frozen. On 14 small reactions of ours, the local approximation was 0.014 eV (0.6% of their mean size) from canonical CCSD(T) on average, and at most 0.04 eV (3%), and bound every complex a little too weakly.", "charges_and_bond_orders": "Charges, Wiberg's bond orders (both in intrinsic atomic orbitals) and frontier levels are ωB97M-V's in SMD. Atoms are numbered by their lines in that point's own structure, and angles are in degrees.", "free_energies": "A free energy adds to each method's energy the zero-point and thermal terms of a rigid rotor and harmonic oscillator, with Grimme's free-rotor entropy for soft modes, at 1 mol/L. Each state is the lowest arrangement that was found for it, with no symmetry number or entropy of conformers, so values are for one bond. Changes of conformer and of hydrogen bonds, the moves of protons away from an intermediate's centre or within the reactants' and products' complexes, and a metal's uptake of water are all taken to be fast.", "barriers_and_rates": "The barrier is the largest rise in free energy along the path, from the separate reactants, their complex, or any intermediate that is reached before that rise's top. B3LYP-D4, with estimated thermal terms, judges which minima off the path are so reached. But where such a minimum seemed deep enough to raise the barrier, and its way in lay within about 30 kJ/mol of that top, ωB97M-V at 25 °C settles it for all methods. Every method's barrier is along the path that is lowest by ωB97M-V, which needn't be its own lowest. Rates are Eyring's, with no tunnelling or recrossing. The continuum is that of pure water at 25 °C at every temperature, which is a rough stand-in for a hot or concentrated bath, and its own entropy is counted in the energy. Bringing molecules together costs a gas's entropy here, so a barrier from the separate reactants probably grows too fast with temperature, by roughly 15 kJ/mol in 100 K, and these rates give no reliable activation energy."}, "known_errors": "These calculations missed their check against measurements, in every method. On 31 measured rates of molecules in water, ωB97M-V's barriers are 13 kJ/mol (17%) off on average, which is over a hundredfold in rate. It orders 49 of 53 clearly different pairs of molecules' rates rightly, but its differences are about as far off as the measured ones are large. Against 19 etch rates of Si, Ge and their compounds, each taken as one site's barrier, it's 27 kJ/mol (30%) off, and orders only 16 of 21 clear pairs rightly, so it doesn't predict selectivities. Its 22 activation energies are 30 kJ/mol (51%) too low on average. No molecule tested an oxidation, fluoride's attack on Si, or any bond of Si or Ge but Si–O, and nothing tested HfO₂, ZrO₂, a low-k film or any III–V compound but AlN. For bonds of Ge, ωB97M-V rightly makes SiGe slower than Si in TMAH, but with a barrier 40 kJ/mol (46%) too high. That of Ge in H₂O₂ is 57 (83%) too high, which wrongly makes it slower than Si there, though it really etches far faster. Water's own path also runs in such a bath, so a barrier above water's doesn't mean that this etchant slows the step. In our own tests, three new searches in place of the one, with an earlier and less thorough way of following them up, moved 102 barriers by 4 kJ/mol (6%) on average, 13 of them by over 10, and by at most 26. Converging and vibrating the structures again in a triple-zeta basis on every atom moved 21 smaller cases' barriers by 1.2 kJ/mol (1.4%) on average, and by at most 4. The forces leave out the grid's response. Adding it, on a finer grid, moved 34 structures' free energies by 0.3 kJ/mol on average (0.4% of a typical barrier), and by at most 3.", "separate_reactants": {"about": "The zero of every level is the cluster alone at 1 mol/L, and the etchant together with its waters at 1 mol/L, each in the continuum.", "cluster": {"centre": "Ge2", "centre's_charge": 0.15, "centre's_neighbours": [{"atoms": "Ge2–H7", "group": "H, which leaves", "length_ang": 1.546, "bond_order": 0.97, "charge": -0.08}, {"atoms": "Ge2–Ge1", "group": "GeH₃", "length_ang": 2.437, "bond_order": 0.99, "charge": 0.28, "angle_from_the_leaving_atom": 110}, {"atoms": "Ge2–Ge3", "group": "GeH₃", "length_ang": 2.437, "bond_order": 0.99, "charge": 0.28, "angle_from_the_leaving_atom": 110}, {"atoms": "Ge2–H8", "group": "H", "length_ang": 1.546, "bond_order": 0.97, "charge": -0.08, "angle_from_the_leaving_atom": 107}], "highest_filled_eV": -9.348, "lowest_empty_eV": 1.337}, "etchant_with_its_waters": {"molecules": "H₃PO₄ + 4 H₂O", "highest_filled_eV": -11.133}}, "mechanism": "direct: no adduct of the new group was found to lie on the path", "lowest_path_found": [{"point": "the reactants' complex", "molecules": "H₃PO₄ + Ge₃H₈ + 4 H₂O", "free_energy_at_25_C_kJ_per_mol": {"ωB97M-V": 23.3, "PBE0-D3(BJ)": 19.9, "r²SCAN-D4": 23.9, "LC-ωPBE-D3(BJ)": 21.0, "ωB97M-V in C-PCM": 41.4}, "energy_without_thermal_terms_by_ωB97M-V_kJ_per_mol": -31.6, "centre": "Ge2", "centre's_charge": 0.14, "centre's_neighbours": [{"atoms": "Ge2–H4", "group": "H, which leaves", "length_ang": 1.541, "bond_order": 0.96, "charge": -0.08}, {"atoms": "Ge2–Ge1", "group": "GeH₃", "length_ang": 2.438, "bond_order": 0.99, "charge": 0.28, "angle_from_the_leaving_atom": 111}, {"atoms": "Ge2–Ge3", "group": "GeH₃", "length_ang": 2.436, "bond_order": 1.0, "charge": 0.28, "angle_from_the_leaving_atom": 110}, {"atoms": "Ge2–H17", "group": "H", "length_ang": 1.547, "bond_order": 0.97, "charge": -0.08, "angle_from_the_leaving_atom": 107}], "imaginary_modes_counted_as_real_per_cm": ["131i"]}, {"point": "saddle 1", "what": "Between the two ends of its descents, Ge2–O13 forms, Ge2–H4 breaks, H25 moves from O9 to O12, H26 moves from O11 to H4 and H28 moves from O12 to O11.", "unstable_mode_per_cm": "742i", "that_mode_mostly_changes": ["O11–H26", "H4–H26"], "free_energy_at_25_C_kJ_per_mol": {"ωB97M-V": 157.6, "PBE0-D3(BJ)": 151.3, "r²SCAN-D4": 143.2, "LC-ωPBE-D3(BJ)": 157.9, "ωB97M-V in C-PCM": 174.5}, "energy_without_thermal_terms_by_ωB97M-V_kJ_per_mol": 101.2, "centre": "Ge2", "centre's_charge": 0.34, "centre's_neighbours": [{"atoms": "Ge2–H4", "group": "H₂, which leaves", "length_ang": 1.806, "bond_order": 0.4, "charge": -0.16}, {"atoms": "Ge2–Ge1", "group": "GeH₃", "length_ang": 2.44, "bond_order": 0.97, "charge": 0.31, "angle_from_the_leaving_atom": 93}, {"atoms": "Ge2–Ge3", "group": "GeH₃", "length_ang": 2.44, "bond_order": 0.97, "charge": 0.32, "angle_from_the_leaving_atom": 92}, {"atoms": "Ge2–O13", "group": "OH₂", "length_ang": 2.344, "bond_order": 0.23, "charge": -0.74, "hydrogen_bonds_accepted": 0, "angle_from_the_leaving_atom": 174}, {"atoms": "Ge2–H17", "group": "H", "length_ang": 1.542, "bond_order": 0.95, "charge": -0.06, "angle_from_the_leaving_atom": 88}], "other_changing_bonds": [{"atoms": "H4–H26", "length_ang": 0.958, "bond_order": 0.44}, {"atoms": "O11–H26", "length_ang": 1.315, "bond_order": 0.34}]}, {"point": "the products' complex", "molecules": "H₃PO₄ + Ge₃H₈O + H₂ + 3 H₂O", "free_energy_at_25_C_kJ_per_mol": {"ωB97M-V": 23.5, "PBE0-D3(BJ)": 25.4, "r²SCAN-D4": 20.0, "LC-ωPBE-D3(BJ)": 23.5, "ωB97M-V in C-PCM": 38.4}, "energy_without_thermal_terms_by_ωB97M-V_kJ_per_mol": -10.3, "centre": "Ge2", "centre's_charge": 0.55, "centre's_neighbours": [{"atoms": "Ge2–H4", "group": "H₂, which leaves", "length_ang": 5.429, "bond_order": 0, "charge": 0.0}, {"atoms": "Ge2–Ge1", "group": "GeH₃", "length_ang": 2.442, "bond_order": 0.97, "charge": 0.29}, {"atoms": "Ge2–Ge3", "group": "GeH₃", "length_ang": 2.446, "bond_order": 0.96, "charge": 0.28}, {"atoms": "Ge2–O13", "group": "OH", "length_ang": 1.875, "bond_order": 0.67, "charge": -0.78, "hydrogen_bonds_accepted": 2}, {"atoms": "Ge2–H17", "group": "H", "length_ang": 1.545, "bond_order": 0.95, "charge": -0.08}], "imaginary_modes_counted_as_real_per_cm": ["66i"]}], "barrier": {"at_25_C_kJ_per_mol": {"ωB97M-V": 157.6, "PBE0-D3(BJ)": 151.3, "r²SCAN-D4": 143.2, "LC-ωPBE-D3(BJ)": 157.9, "ωB97M-V in C-PCM": 174.5}, "range_over_the_methods_kJ_per_mol": 31.3, "that_range_as_percent_of_ωB97M-V's_barrier": 20, "by_ωB97M-V_it_runs": "from the separate reactants to saddle 1", "its_parts_by_ωB97M-V_kJ_per_mol": {"energy_in_a_vacuum": 105.3, "the_continuum": -4.1, "zero_point_energy": -0.8, "thermal_enthalpy": -0.2, "minus_T_times_entropy": 57.5}, "the_same_rise_by_the_structures'_B3LYP-D4_kJ_per_mol": 147.7}, "rates": [{"celsius": 25, "barrier_by_ωB97M-V_kJ_per_mol": 157.6, "log10_of_the_rate_per_second_with_1_mol_per_L_of_etchant": {"ωB97M-V": -14.8, "PBE0-D3(BJ)": -13.7, "r²SCAN-D4": -12.3, "LC-ωPBE-D3(BJ)": -14.9, "ωB97M-V in C-PCM": -17.8}, "log10_of_the_dilute_rate_constant_from_the_separate_reactants_by_ωB97M-V_L_per_mol_s": -14.8}, {"celsius": 80, "barrier_by_ωB97M-V_kJ_per_mol": 168.7, "log10_of_the_rate_per_second_with_1_mol_per_L_of_etchant": {"ωB97M-V": -12.1, "PBE0-D3(BJ)": -11.1, "r²SCAN-D4": -9.9, "LC-ωPBE-D3(BJ)": -12.1, "ωB97M-V in C-PCM": -14.6}}, {"celsius": 160, "barrier_by_ωB97M-V_kJ_per_mol": 184.7, "log10_of_the_rate_per_second_with_1_mol_per_L_of_etchant": {"ωB97M-V": -9.3, "PBE0-D3(BJ)": -8.5, "r²SCAN-D4": -7.6, "LC-ωPBE-D3(BJ)": -9.3, "ωB97M-V in C-PCM": -11.3}}], "net_reaction": {"about": "That bond's reaction with the neutral reagent, between separate molecules in the continuum with no explicit water, each at 1 mol/L but for water, which is pure. Against eight measured equilibria, ωB97M-V's net reactions are 28 kJ/mol (109%) too favourable for the four in which HF replaces a borate's OH, and 6 (47%) off on average for the rest.", "smiles": "O + [GeH3][GeH2][GeH3] >> [H][H] + [OH][GeH]([GeH3])[GeH3]", "free_energy_at_25_C_kJ_per_mol": {"ωB97M-V": 6.4, "PBE0-D3(BJ)": 11.6, "r²SCAN-D4": 1.1, "LC-ωPBE-D3(BJ)": 10.6, "CCSD(T)": 9.6, "ωB97M-V in C-PCM": 5.1}, "energy_without_thermal_terms_by_ωB97M-V_kJ_per_mol": 19.8}, "starts_in_the_search": 11493, "doubts": ["Some of these results are doubtful; see the notes after them."], "series": ["Ge–H, with H or GeH₃ on the centre, in which what changes is the number of GeH₃ groups on the centre", "MH–H with two M′H₃ groups, in which what changes is the elements M and M′", "GeH(GeH₃)₂–H with each etchant"], "structures_ang": {"the separate cluster": ["Ge 0.078 -1.775 1.013", "Ge -0.942 0.286 0.205", "Ge 0.616 1.564 -1.163", "H 1.325 -1.458 1.865", "H -0.905 -2.591 1.881", "H 0.518 -2.656 -0.175", "H -2.202 -0.053 -0.624", "H -1.400 1.145 1.406", "H -0.028 2.865 -1.689", "H 1.074 0.728 -2.376", "H 1.867 1.945 -0.344"], "the reactants' complex": ["Ge 1.602 2.667 -0.883", "Ge -0.368 1.777 -2.010", "Ge -2.386 2.071 -0.678", "H -0.191 0.286 -2.356", "O 2.599 -0.775 -2.773", "O 1.392 -0.465 0.535", "P 1.091 -1.977 0.223", "O -0.249 -2.046 -0.602", "O 1.078 -2.846 1.433", "O 2.204 -2.399 -0.789", "O -0.065 0.562 2.408", "O -0.905 -1.960 3.105", "O -2.397 -1.692 0.817", "H 1.465 2.582 0.648", "H 2.887 1.918 -1.299", "H 1.783 4.154 -1.261", "H -0.558 2.532 -3.347", "H -3.628 1.503 -1.399", "H -2.636 3.566 -0.388", "H -2.273 1.349 0.683", "H 2.916 0.068 -2.406", "H -2.027 -1.791 1.726", "H 0.817 -0.035 1.261", "H -1.044 -2.417 3.947", "H 1.732 -0.557 -3.153", "H -1.103 -1.891 -0.069", "H -0.448 -0.255 2.808", "H -0.815 1.016 1.990", "H -0.157 -2.414 2.645", "H -2.673 -0.763 0.758", "H 2.359 -1.769 -1.574"], "saddle 1": ["Ge -1.543 -1.628 0.783", "Ge -1.771 -0.558 -1.398", "Ge -0.543 1.219 -2.531", "H -3.027 0.600 -0.811", "O 1.532 0.328 3.262", "O 3.906 -0.523 -0.146", "P 2.323 -0.854 -0.086", "O 2.080 -1.448 1.373", "O 1.645 0.473 -0.250", "O 2.012 -1.950 -1.066", "O -2.400 2.027 0.841", "O 0.172 1.884 1.395", "O -0.323 -2.177 -2.277", "H -0.689 -2.899 0.669", "H -0.942 -0.671 1.819", "H -2.972 -2.009 1.223", "H -2.854 -1.209 -2.282", "H -1.475 1.719 -3.658", "H 0.755 0.692 -3.160", "H -0.258 2.393 -1.583", "H 1.013 0.982 2.736", "H 2.303 0.818 3.587", "H 4.470 -1.314 -0.122", "H 1.937 -0.765 2.095", "H 0.707 1.353 0.731", "H -2.724 1.183 -0.114", "H -2.863 1.716 1.638", "H -1.410 1.941 1.038", "H 0.529 2.784 1.352", "H 0.575 -2.084 -1.835", "H -0.164 -2.022 -3.222"], "the products' complex": ["Ge 0.941 1.939 2.215", "Ge -0.330 -0.128 2.494", "Ge 0.874 -2.229 2.143", "H -4.554 -0.522 -0.893", "O 2.873 -0.331 -0.837", "O -1.452 1.456 -2.258", "P -0.326 0.382 -2.078", "O 0.134 -0.146 -3.389", "O -0.878 -0.798 -1.193", "O 0.776 1.121 -1.235", "O -2.421 2.253 -0.003", "O 2.460 -1.607 -3.208", "O -1.661 -0.077 1.175", "H 1.319 2.458 3.617", "H 2.229 1.676 1.418", "H 0.093 3.004 1.497", "H -1.145 -0.140 3.807", "H 1.025 -2.991 3.473", "H 2.283 -1.957 1.580", "H 0.094 -3.101 1.141", "H 2.744 -0.931 -0.084", "H 2.817 -0.903 -1.646", "H -1.848 1.824 -1.387", "H -3.803 -0.403 -0.891", "H -1.187 -0.539 -0.261", "H -1.886 2.976 0.362", "H 1.605 0.562 -1.026", "H 2.236 -2.548 -3.152", "H 1.598 -1.145 -3.350", "H -2.181 1.459 0.540", "H -2.431 -0.613 1.427"]}, "notes_on_the_results": {"doubts": ["For the reactants' complex: a further imaginary mode of 131i cm⁻¹ remained, though it was pushed along that mode and relaxed again."]}, "run_times": ["search by a learned potential (OrbMol-v2) plus a model of solvation (31 atoms): 808 s on 32 vCPUs (AMD EPYC).", "convergence of saddles, with the descents to their ends, by B3LYP-D4 in C-PCM water, in PySCF (31 atoms): 1,539 s on 16 vCPUs (AMD EPYC).", "relaxation of the lowest candidates by B3LYP-D4 in C-PCM water, in PySCF, 3 runs (31 atoms): 270 to 1,407 s each on 16 vCPUs (AMD EPYC, Intel Xeon).", "vibrations by B3LYP-D4 in C-PCM water, in PySCF, 3 runs (31 atoms): 1,033 to 1,364 s each on 32 vCPUs (AMD EPYC).", "search by a learned potential (OrbMol-v2) plus a model of solvation, 3 runs (11 to 20 atoms): 18 to 636 s each on 16 vCPUs (AMD EPYC, Intel Xeon).", "relaxation of the lowest candidates by B3LYP-D4 in C-PCM water, in PySCF, 4 runs (2 to 12 atoms): 12 to 58 s each on 4 vCPUs (AMD EPYC).", "vibrations by B3LYP-D4 in C-PCM water, in PySCF, 3 runs (2 to 11 atoms): 4 to 227 s each on 4 vCPUs (AMD EPYC).", "relaxation of the lowest candidates by B3LYP-D4 in C-PCM water, in PySCF (20 atoms): 182 s on 8 vCPUs (AMD EPYC).", "vibrations by B3LYP-D4 in C-PCM water, in PySCF, 2 runs (12 to 20 atoms): 214 to 343 s each on 16 vCPUs (AMD EPYC).", "search by a learned potential (OrbMol-v2) plus a model of solvation, 2 runs (2 to 3 atoms): 10 to 13 s each on 4 vCPUs (AMD EPYC).", "def2-TZVPD single points in PySCF, in four functionals in SMD water, and in ωB97M-V also in C-PCM and a vacuum, 3 runs (31 atoms): 788 to 1,060 s each on 8 vCPUs (AMD EPYC, Intel Xeon).", "def2-TZVPD single points in PySCF, in four functionals in SMD water, and in ωB97M-V also in C-PCM and a vacuum, 5 runs (2 to 20 atoms): 5 to 464 s each on 4 vCPUs (AMD EPYC, Intel Xeon)."]}